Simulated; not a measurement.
{"formula": "La2Au2As3", "space_group": "C2/m", "property": "relaxed structure and formation energy", "method": {"name": "r²SCAN", "program": "dft", "known_error": "On compounds other than oxides and halides in our tests, it missed measured formation enthalpies by 0.06 eV per atom and volumes by 1.6% on average. Its competing phases and elements may have used any of our builds. Put on one zero, their energies agreed within 0.13 meV per atom in nine of ten, but about one magnetic run in fifty ended in another state."}, "notes": ["A learned potential took the relaxation's first steps, and DFT finished it. No distortion of lower symmetry was looked for, except any that an order of spins or orbitals brings, so the crystal may be unstable against one.", "The values with spin–orbit coupling rest on a further run, with no atom moved. All the others leave it out.", "The hull is built from a list of measured and predicted phases of these elements, in the same method. Most of those were relaxed by a learned potential and then loosely by DFT, which in a few left the potential's cell as it was.", "In our tests the cohesive energies of 22 transition metals missed by 0.4 eV per atom on average, and a compound carries its elements' errors in proportion.", "A label such as La1 counts that element's sites, in the structure's order.", "The formation energy is relative to double hcp La, fcc Au and black As (not its usual form).", "Our list of phases has no other structure of this formula, so none was compared."], "caution": "Some of these results are doubtful; see the notes after them.", "structure": {"cell": {"a": 16.003, "b": 4.406, "c": 12.035, "beta": 127.11}, "sites": [["La", "4i", 0.0987, 0, 0.4284], ["La", "4i", 0.2408, 0, 0.8437], ["Au", "4i", 0.1153, 0, 0.1701], ["Au", "4i", 0.4379, 0, 0.1875], ["As", "4i", 0.1144, 0, 0.9561], ["As", "4i", 0.3384, 0, 0.6839], ["As", "4i", 0.4141, 0, 0.3848]], "relaxed_in": "r²SCAN", "before_relaxation": {"source": "a calculated one from the Alexandria database", "space_group": "C2/m", "cell": {"a": 15.956, "b": 4.43, "c": 12.096, "beta": 127.07}, "sites": [["La", "4i", 0.0978, 0, 0.4291], ["La", "4i", 0.2407, 0, 0.8435], ["Au", "4i", 0.114, 0, 0.1708], ["Au", "4i", 0.4388, 0, 0.1889], ["As", "4i", 0.1152, 0, 0.9573], ["As", "4i", 0.3372, 0, 0.6813], ["As", "4i", 0.4118, 0, 0.3847]]}}, "values": {"formation_energy_eV_per_atom": -1.043, "energy_above_hull_meV_per_atom": 21, "cohesive_energy_eV_per_atom": 4.37, "band_gap_eV": 0.0, "states_at_fermi_level_per_eV_per_atom": 0.02, "unenhanced_sommerfeld_coefficient_mJ_per_K2_per_mol_of_atoms": 0.06, "density_g_per_cm3": 8.8, "volume_Å3_per_atom": 24.17, "magnetic_order": "none", "formation_energy_with_spin_orbit_eV_per_atom": -1.046, "band_gap_with_spin_orbit_eV": 0.0, "states_at_fermi_level_with_spin_orbit_per_eV_per_atom": 0.02, "dimensions_of_bonding": 3, "is_polar": false, "nearest_neighbours_Å": {"As–As": 2.46, "Au–As": 2.57, "La–As": 3.04}, "neighbours": {"La1": "7 As at 3.05 to 3.46 Å and 3 Au (1 at 3.28 and 2 at 3.30 Å) [1 more As at 3.74 Å]", "La2": "6 As at 3.04 to 3.21 Å and 5 Au (2 at 3.26, 1 at 3.36 and 2 at 3.45 Å) [LaAs₆ octahedron, angles 84 to 94°]", "Au1": "4 As (1 at 2.57, 2 at 2.63 and 1 at 3.01 Å) and 3 La (2 at 3.26 and 1 at 3.28 Å) [AuAs₄, with angles of 96, 103, 114 and 120°]", "Au2": "4 As (2 at 2.61, 1 at 2.62 and 1 at 2.92 Å) and 5 La (2 at 3.30, 1 at 3.36 and 2 at 3.45 Å)", "As1": "4 Au (1 at 2.57, 2 at 2.61 and 1 at 3.01 Å) and 3 La (1 at 3.04 and 2 at 3.05 Å)", "As2": "3 Au (2 at 2.63 and 1 at 2.92 Å) and 4 La (2 at 3.05, 1 at 3.12 and 1 at 3.15 Å)", "As3": "1 As at 2.46 Å, 1 Au at 2.62 Å (As–As–Au 110°) and 6 La (2 at 3.21, 2 at 3.24 and 2 at 3.46 Å)"}, "shortest_distances_of_other_pairs_Å": {"Au–Au": 3.49}, "lowest_mixture_of_other_formulas": [{"formula": "La2AuAs3", "space_group": "Pnma", "share_of_atoms": 0.857, "formation_energy_eV_per_atom": -1.241, "structure_is_by_analogy": true}, {"formula": "Au", "share_of_atoms": 0.143}], "energy_above_that_mixture_meV_per_atom": 21}, "notes_on_the_results": {"notes": ["The states at the Fermi level are averaged over about 0.1 eV. Its bands overlap so little that this average may be what gives it most of them, so they and the Sommerfeld coefficient are only rough.", "Through its 7 As, La1 shares faces with 4 La, edges with 5 La and 3 Au, and corners with 6 La and 7 Au. Through its 6 As, La2 shares a face with 1 La, edges with 5 La and 5 Au, and corners with 6 La (La–As–La 134 to 136°) and 7 Au. Through its 4 As, Au1 shares edges with 3 La and 3 Au, and corners with 8 La and 4 Au (Au–As–Au 114 to 118°). Through its 4 As, Au2 shares edges with 5 La and 2 Au, and corners with 6 La and 4 Au (Au–As–Au 115 to 118°).", "No lower state came from starting with parallel spins.", "It has no gap, as the valence and conduction bands overlap, by at least 0.03 eV.", "With spin–orbit coupling it has no gap, as the valence and conduction bands touch. Without it there is none, as they overlap by at least 0.03 eV.", "Its bands, in r²SCAN, touch or overlap only slightly, and that functional can close a real gap."]}, "run_times": {"relaxation_and_ground_state": ["The learned potential PET-MAD, first guess at the structure, which DFT may not use (14 atoms): 13 s on 4 vCPUs (Intel Xeon).", "r²SCAN single point, 2 runs (14 atoms): 22 s (108 k-points, light settings) and 24 s (36 k-points, spin-polarised) on 4 vCPUs (AMD EPYC).", "r²SCAN single point, 3 runs (14 atoms): from 12 s (108 k-points, spin-polarised, light settings) to 20 s (300 k-points) on 16 vCPUs (AMD EPYC), summing to 45 s.", "r²SCAN relaxation (14 atoms, 120 k-points, 7 steps): 24 s on 16 vCPUs (AMD EPYC).", "r²SCAN single point with band energies, 3 runs (14 atoms, 135 k-points): from 10 s (bands at 29 k-points) to 46 s (bands at 182 k-points) on 16 vCPUs (AMD EPYC), summing to 69 s.", "r²SCAN single point with density of states (14 atoms, 81 k-points, 648-point k-mesh for the density of states): 27 s on 16 vCPUs (AMD EPYC).", "r²SCAN+SOC single point with density of states (14 atoms, 81 k-points, 648-point k-mesh for the density of states): 8.9 min on 16 vCPUs (AMD EPYC).", "r²SCAN+SOC single point with band energies (14 atoms, 81 k-points, bands at 10 k-points): 31 s on 16 vCPUs (AMD EPYC).", "Together these used 3.3 vCPU-hours."]}}